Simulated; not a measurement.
{"formula": "CrZrVO6", "space_group": "P4_2nm", "property": "refractive index and optical absorption", "method": {"name": "r²SCAN+U by independent particles, moved to HSE06's gap, without excitons, local fields, phonons or spin–orbit coupling", "program": "dft", "known_error": "We have no test on magnets, and in our tests on 54 other crystals with direct gaps over 1.2 eV, it missed the refractive index measured below the gap by 3% on average."}, "notes": ["The onsets share the error of HSE06's gap. In our tests on 44 magnetic insulators of 3d metals, HSE06 missed the measured gap, mostly an edge of absorption, by 0.7 eV on average, and was usually too wide.", "Coordinates of k are in the reciprocal axes of the conventional cell.", "The remaining notes are on the crystal's structure and ground state.", "In our tests on oxides, the gap in r²SCAN with a U missed measured ones by 0.5 eV on average, and was about as often too wide as too narrow.", "r²SCAN+U can choose the wrong magnetic order, or give one to a crystal that really has none."], "caution": "Some of these results are doubtful; see the notes after them.", "values": {"refractive_index_at_long_wavelengths": 2.6, "electronic_permittivity": 6.76, "refractive_index_at_589_nm": 3.0, "refractive_index_at_589_nm_by_polarisation": {"across c": 2.96, "along c": 3.09}, "birefringence_at_long_wavelengths": 0.143, "birefringence_at_589_nm": 0.129, "abbe_number": null, "onset_of_direct_absorption_at_1_per_μm_eV": 2.26, "onset_above_band_gap_eV": 0.21, "onset_of_direct_absorption_at_10_per_μm_eV": 2.58, "direct_absorption_at_589_nm_per_μm": 0, "efficiency_of_an_ideal_solar_cell_0.5_μm_thick_by_direct_absorption_percent": 15.6}, "structure": {"cell": {"a": 4.633, "c": 9.026}, "sites": [["Cr", "2a", 0, 0, 0], ["Zr", "2a", 0, 0, 0.3293], ["V", "2a", 0, 0, 0.6629], ["O", "4c", 0.1824, 0.1824, 0.8293], ["O", "4c", 0.1965, 0.1965, 0.5198], ["O", "4c", 0.2086, 0.2086, 0.1618]], "relaxed_in": "r²SCAN+U (U = 1 eV on Cr and 1 eV on V)", "starting_structure": "a calculated one from the Alexandria database"}, "ground_state": {"method": "r²SCAN+U", "program": "dft", "energy_above_hull_meV_per_atom": 104, "magnetic_order": "ferromagnetic"}, "notes_on_the_results": {"notes": ["Every transition is moved up by 1.15 eV, which makes the least direct gap 2.17 eV, as in HSE06. The band gap in HSE06 is 2.05 eV, and without phonons nothing is absorbed between the two.", "The transition across r²SCAN+U's least direct gap, at a point near k = (0.5, 0.5, 0.08), is forbidden or nearly so: its Kane energy 2|p|²/m is under 0.01 eV. The first transition at that point whose mean Kane energy is 1 eV or more lies 1.61 eV higher.", "The polarisations' onsets lie close together: their spread, from where one reaches 1 per μm to where all do, is 0.05 eV.", "Up to 9 eV, the mean ε₂, smoothed by 0.1 eV, has peaks of 7.7 at 2.9 eV, 7.9 at 4.3 eV and 7.0 at 7.6 eV.", "The mean index rises by 0.4577 from 656 to 486 nm, for an Abbe number of 4.4, which doesn't count, since the crystal absorbs at or near those wavelengths.", "Sunlight (AM1.5G) offers 13.5 mA/cm² above the band gap of 2.05 eV, of which a film 500 nm thick on a mirror, with no reflection at its front, absorbs 9.7 by direct transitions. With only the radiative loss of a perfect absorber with that gap, a film's efficiency would be 15.6%. That is as uncertain as the absorption near the edge.", "The shift exceeds the gap that it corrects, so the strength of the absorption near the edge is uncertain. Where that absorption is strong, the index is uncertain too, even at long wavelengths. In a magnet one shift for all transitions is crude, and those within an ion's own shell, which colour many such crystals, are missing."]}, "run_times": {"this_property": ["HSE06 single point with band energies (18 atoms, 75 k-points, bands at 7 k-points, spin-polarised): 46 s on 16 vCPUs (AMD EPYC).", "r²SCAN+U single point with independent-particle optics (18 atoms, 200 k-points, 155 bands, k·p interpolation between the k-points, spin-polarised): 3.0 min on 4 vCPUs (AMD EPYC).", "r²SCAN+U single point with independent-particle optics (18 atoms, 200 k-points, 1 k-point for the optics, 53 empty bands, spin-polarised): 2.2 min on 4 vCPUs (AMD EPYC).", "Together these used 33 vCPU-minutes."]}}